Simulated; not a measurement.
{"material": "Pd₃In₇", "family": "alloyed compounds of solder joints and wire bonds", "design": {"compound": "Pd3In7", "pad_additive": "none", "pad_percent": 40, "solder_additive": "none", "solder_percent": 40}, "formula": "Pd3In7", "started_from": "a structure of the plain compound from a list of calculated crystals, which a learned potential may have relaxed", "space_group_of_that_start": "Im-3m", "method": "r²SCAN, at 0 K, with the cell and atoms relaxed and without spin–orbit coupling", "check_against_measurements": {"summary": "For plain compounds the change of volume passed its check against diffraction, where differences between two missed by 1.6 percentage points (root mean square, 106 crystals), or 2.1 for those of Fe and Co (19). So did an additive's effect on it in alloys without Fe or Co, missing by 0.8 in 10 series. The heat was compared with calorimetry on 52 crystals, and on 11 additions, whose effects it missed by 3.7 kJ for each mole of atoms, against a bar of 2.5, and the energy above rivals is unchecked.", "properties": {"change of volume": {"bar": "missed, with an error in an additive's effect of 1.01 percentage points in alloys with Fe or Co, the only ones that missed, against a bar of 1 and 1.7 for predicting no change", "least_change_taken_as_resolved": "2.2 percentage points"}, "heat of reaction": {"bar": "missed, with an error in a change of 11 kJ for each mole of atoms, against a bar of 8 and 27 for predicting no change", "least_change_taken_as_resolved": "11.1 kJ/mol of atoms"}}}, "warnings": "The compound is in the lowest of the ordered structures that were tried, which isn't always the one that is known, and it may form only when hot or under pressure. Most measured compounds of Cu, Ni, Fe and Co give out more heat than is calculated, so a positive heat needn't mean that one doesn't form. The rivals are the elements and a list of binary compounds, calculated in the same way, with no solid solutions or ternary compounds. Phonons aren't tested.", "volume_change_on_forming_from_the_solid_elements_percent": -6.39, "heat_of_formation_kJ_per_mole_of_atoms": -44.77, "energy_above_its_rivals_kJ_per_mole_of_atoms": -4.16, "rivals_lowest_mixture_by_shares_of_the_atoms": {"In": 0.25, "Pd2In3": 0.75}, "largest_move_of_an_atom_on_relaxing_angstrom": 0.01, "largest_strain_of_the_cells_shape_percent": 0.0, "passes_the_test_of_stability": true, "test_of_stability": "On relaxing, no atom moves by over 0.6 Å and the cell's shape strains by at most 12%. The crystal also lies at most 5 kJ for each mole of atoms above its rivals, or, if the compound without additives already lies above its own rivals, at most 5 kJ more than that.", "volume_cubic_angstrom_per_atom": 21.406, "density_g_per_cm3": 8.711, "structure_before_relaxing": {"cell_angstrom": [[-4.8123, 4.8123, 4.8123], [4.8123, -4.8123, 4.8123], [4.8123, 4.8123, -4.8123]], "symbols": ["In", "In", "In", "In", "In", "In", "In", "In", "In", "In", "In", "In", "In", "In", "Pd", "Pd", "Pd", "Pd", "Pd", "Pd"], "fractional_positions": [[0.75, 0.5, 0.25], [-0.0, 0.32338, 0.0], [-0.0, 0.67662, 0.0], [0.75, 0.25, 0.5], [0.5, 0.75, 0.25], [-0.0, 0.0, 0.67662], [0.32338, 0.0, 0.0], [0.32338, 0.32338, 0.32338], [0.5, 0.25, 0.75], [-0.0, 0.0, 0.32338], [0.67662, 0.0, 0.0], [0.25, 0.75, 0.5], [0.67662, 0.67662, 0.67662], [0.25, 0.5, 0.75], [0.65289, 0.0, 0.65289], [0.0, 0.65289, 0.65289], [0.34711, 0.0, 0.34711], [0.65289, 0.65289, 0.0], [0.34711, 0.34711, 0.0], [0.0, 0.34711, 0.34711]]}, "structure_after_relaxing": {"cell_angstrom": [[-4.7479, 4.7479, 4.7479], [4.7479, -4.7479, 4.7479], [4.7479, 4.7479, -4.7479]], "symbols": ["In", "In", "In", "In", "In", "In", "In", "In", "In", "In", "In", "In", "In", "In", "Pd", "Pd", "Pd", "Pd", "Pd", "Pd"], "fractional_positions": [[0.75, 0.5, 0.25], [0.0, 0.32429, 0.0], [0.0, 0.67571, 0.0], [0.75, 0.25, 0.5], [0.5, 0.75, 0.25], [0.0, 0.0, 0.67571], [0.32429, -0.0, 0.0], [0.32429, 0.32429, 0.32429], [0.5, 0.25, 0.75], [0.0, 0.0, 0.32429], [0.67571, 0.0, 0.0], [0.25, 0.75, 0.5], [0.67571, 0.67571, 0.67571], [0.25, 0.5, 0.75], [0.65216, -0.0, 0.65216], [0.0, 0.65216, 0.65216], [0.34784, -0.0, 0.34784], [0.65216, 0.65216, 0.0], [0.34784, 0.34784, 0.0], [0.0, 0.34784, 0.34784]]}, "unused_percentage": "Where the design's additive is \"none\", nothing is added, and the percentage beside it has no effect.", "run_times": ["r²SCAN relaxation of the cell, 2 runs (20 atoms): 35 to 140 s each on 16 vCPUs (Intel Xeon).", "r²SCAN bands in the DFT code (20 atoms): 14 s on 16 vCPUs (AMD EPYC)."]}